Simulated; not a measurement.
{"formula": "BaIrGa4", "space_group": "Pmma", "property": "orbital make-up of the electronic states", "method": {"name": "r²SCAN, with Löwdin's projections of the states", "program": "our DFT code", "known_error": "In our tests on 61 crystals, our DFT code and VASP agreed within 0.05 eV on a centre and 1 point on a share nine times in ten, but another choice of orbitals often changes a share by 10 to 60% of itself, and typically moves a centre by 0.1 eV, or by 0.3 for an early metal's d and 0.7 for a metal's p."}, "notes": ["Our DFT code projects the states on free atoms' orbitals, made orthogonal by Löwdin's method, and our own script averages over energy, so counts and shares are approximate.", "A shell's centre is the mean energy of the middle 80% of its filled states, over all its element's atoms, and its marks are the means around their 10% and 90% points. Its count includes its share of the bonds, so a formally empty shell has one too.", "Energies are from the Fermi level, and states are counted down to −12 eV, or −17 for Ba 5p, Ga 4s and Ga 4p. A shell may have gaps between its marks, so its centre is a mean and needn't be a level. Weight in a distant band can pull a mark far out, and the centre too.", "Densities of states are of both spins, and are converged to about 5%, except beside narrow peaks and in dips. Those at the Fermi level are averaged over about 0.1 eV, so beside a steep edge they take in its tail.", "The rest of the states lies in shells that aren't named, such as most elements' outer s, or in no orbital, as between the atoms. Most metals' empty p shells aren't projected on, so their neighbours' counts and shares take in part of that weight.", "The empty d shell of Ba is projected on for the shares, and not for the counts.", "The d shell of Ba is wide enough to take in part of the neighbours' states, so its weight at the Fermi level can be too high.", "These states are calculated without spin–orbit coupling, which would split Ba 5p and Ir 5d."], "values": {"filled_shells": {"Ba 5p": {"electrons_per_atom": 5.9, "centre_eV": -13.56, "lower_mark_eV": -13.8, "upper_mark_eV": -12.6}, "Ir 5d": {"electrons_per_atom": 8.1, "centre_eV": -3.17, "lower_mark_eV": -5.4, "upper_mark_eV": -1.2}, "Ga 4s": {"electrons_per_atom": 1.2, "centre_eV": -6.14, "lower_mark_eV": -9.7, "upper_mark_eV": -2.1}, "Ga 4p": {"electrons_per_atom": 2.2, "centre_eV": -3.31, "lower_mark_eV": -8.9, "upper_mark_eV": -0.5}}, "states_at_the_fermi_level_per_eV_per_atom": 0.33, "mean_states_per_eV_per_atom_in_ranges_from_the_fermi_level": {"−1.5 to 0 eV": 0.49, "−0.3 to 0 eV": 0.37, "0 to 0.3 eV": 0.27, "0 to 1.5 eV": 0.27}, "shares_at_the_fermi_level_percent": {"Ga 4p": 55, "Ir 5d": 17, "Ba 5d": 15, "Ga 4s": 7, "the rest": 5}, "states_at_the_fermi_level_per_eV_per_atom_of_its_element": {"Ba 5d": 0.3, "Ir 5d": 0.35, "Ga 4s": 0.036, "Ga 4p": 0.28}}, "structure": {"cell": {"a": 7.914, "b": 4.156, "c": 7.746}, "sites": [["Ba", "2e", 0.25, 0, 0.3948], ["Ir", "2e", 0.25, 0, 0.8312], ["Ga", "2a", 0, 0, 0], ["Ga", "2f", 0.25, 0.5, 0.0607], ["Ga", "4j", 0.0704, 0.5, 0.7345]], "relaxed_in": "r²SCAN", "starting_structure": "a calculated one, made by putting other elements into a structure from the Materials Project or the Crystallography Open Database and relaxing it with the learned potential PET-OMat"}, "ground_state": {"method": "r²SCAN", "program": "our DFT code", "energy_above_hull_meV_per_atom": 36, "magnetic_order": "none"}, "notes_on_the_results": {"notes": ["Within 1.5 eV of the Fermi level the density of states, per eV and atom and averaged over about 0.1 eV, is highest (0.63) at −1.05 eV. Within 1.5 eV of the Fermi level it is lowest (0.25) at +0.60 eV."]}, "run_times": {"this_property": ["Our DFT code, r²SCAN single point with density of states, 2 runs (12 atoms, 225 k-points, 1,296-point k-mesh for the density of states): 34 to 39 s each on 16 vCPUs (AMD EPYC).", "Of these, the runs added for the analysis of the shells (methods run: r²SCAN) used 10 vCPU-minutes.", "Of these, the runs added for the analysis of the Fermi level (methods run: r²SCAN) used 9.1 vCPU-minutes.", "A calculation may also rest on runs that weren't added for it."]}}